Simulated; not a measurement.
{"formula": "LuScO3", "space_group": "P6_3/mmc", "property": "band gap", "method": {"name": "HSE06, without phonons or spin–orbit coupling, but for the values that name the coupling", "program": "dft"}, "notes": ["The change that spin–orbit coupling makes to the gap is from HSE06 made self-consistent with it."], "caution": "The crystal's structure or ground state is in some doubt; see the notes after the results.", "structure": {"cell": {"a": 3.508, "c": 12.288}, "sites": [["Lu", "2a", 0, 0, 0], ["Sc", "2c", "1/3", "2/3", 0.25], ["O", "2b", 0, 0, 0.25], ["O", "4f", "1/3", "2/3", 0.0816]], "relaxed_in": "r²SCAN", "starting_structure": "a calculated one from the Alexandria database"}, "values": {"band_gap_eV": 4.79, "gap_type": "indirect, but nearly direct", "valence_top_at": "Γ", "conduction_bottom_at": "K", "least_direct_gap_eV": 4.81, "least_direct_gap_at": "K", "band_gap_with_spin_orbit_eV": 4.77, "least_direct_gap_with_spin_orbit_eV": 4.79}, "ground_state": {"method": "r²SCAN", "program": "dft", "energy_above_hull_meV_per_atom": 59, "band_gap_eV": 3.46, "magnetic_order": "none"}, "notes_on_the_results": {"notes": ["The remaining notes are on the crystal's structure and ground state.", "Another structure of this formula, one from the Materials Project in space group Pnma, lies 16 meV per atom below the crystal."], "on_the_method": {"known_error": "In our tests on crystals other than halides to which it gave 4 to 6 eV, HSE06 missed 14 measured band gaps by 0.4 eV on average, nearly always too narrow, and 28 edges of absorption by as much, either way."}}, "run_times": {"this_property": ["HSE06 single point with band energies (10 atoms, 54 k-points, bands at 1 k-point): 16 s on 16 vCPUs (AMD EPYC).", "r²SCAN+SOC single point with band energies (10 atoms, 72 k-points, with a search for the band edges over many further k-points): 13 s on 16 vCPUs (AMD EPYC).", "HSE06+SOC single point (10 atoms, 54 k-points): 39 s on 16 vCPUs (AMD EPYC).", "Together these used 18 vCPU-minutes."]}}